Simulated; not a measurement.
{"material": "ZrO2 with Ca on 3.12% of the cation sites and Ta on 6.25% of the cation sites, stress-free", "series": ["Fluorite oxides with 1 Ca on cation sites and 2 Ta on cation sites, in a cell of 32 formula units, stress-free: the host changes", "ZrO2 with 1 X on cation sites and 2 Ta on cation sites, in a cell of 32 formula units, stress-free: the element X changes", "ZrO2 with n Ca on cation sites and 2n Ta on cation sites, in a cell of 32 formula units, stress-free: the number n changes"], "method": "Plane-wave PAW DFT in our DFT code, with static nuclei, in a neutral periodic cell of 32 formula units, Zr29Ta2CaO64. Structures were searched with the learned potential PET-MAD, which also proposed the steps, and relaxed on r²SCAN+rVV10's forces at the k-point (¼, ¼, ¼). Values in r²SCAN, PBEsol and LDA are each relaxed again in that functional, on its own lattice, and HSE06's are single points on the r²SCAN+rVV10 structures. Energies, gaps and charges are taken on four k-points that include Γ, after a search for lower electronic states, which also tries spin in the main method, and in the others if the gap is narrow. A gap is between the last filled and the first empty level there, a defect's included. The smooth cutoff is centred at 570 eV, or 510 eV in HSE06. The cell's edges are free and its angles held. The polar phase's long axis is a, its polar and spacer layers alternate along b, and its polar axis is c. Space groups are those of the pure oxides. The starting state was tested for a plateau by relaxing its atoms further, towards 0.001 eV/Å, and then its cell if they moved, and any fall of over 0.5 meV per formula unit was kept. The reversed states and any minimum on a route weren't tested so. The cations are in one fixed quasi-random arrangement. Coordinations are Hoppe's effective ones, with their weighted bond lengths. The dopants' and vacancies' sites aren't searched again in the reversed state, so it can differ in energy. Uniform reversal is a climbing elastic band on which the rows of anions along c are held in step, as is the ions' net shift along a and b. The atoms are otherwise free. A barrier is its top over the starting state. That top wasn't tested for a second unstable direction, so a lower way may lie beside it. The polarisation is half the charge that a reversal moves along c, by Berry phases. Those phases, and the images' and the reversed state's energies, are at (¼, ¼, ¼). The steepest slope is the field along c at which the band's own path would run downhill throughout. Nothing is relaxed in a field, so it only estimates the intrinsic coercive field. Real films switch by nuclei and moving walls, at lower fields. The free path holds no atoms, and its barrier depends on the cell's size. It was searched with PET-MAD, on which its way between the saddles rests. The other methods have only the saddle that is highest in the main one.", "known_errors": ["The checks against measurements give mean differences, for r²SCAN+rVV10 unless another method is named. Our marks were set beforehand. A value's is in brackets, and changes between compositions or stresses have to be within 50% of their size, with 80% going the right way.", "The polarisation by the tetragonal route, against spontaneous ones inferred from Y-doped HfO2 films: 12% off on 3 values (mark 20%). This met our marks.", "That polarisation, against √3 times the remanent one of (111) HfO2 films with Ce, Y or Zr: 2.1 times as large on 5 values (mark 20%); the changes are 46% off; 2 of 2 go the right way. This missed our marks. A remanent value counts only the part of a film that is polar and switches.", "The steepest slope of a uniform reversal's energy against its polarisation, on the route where it's least, against the coercive fields along c of (111) HfO2 films with Ce, Y or Zr: 7.7 times as large on 5 values (mark 50%). This missed our marks. Films switch by nuclei and moving walls.", "Barriers have no measured values. Other dopants weren't checked, nor the effects of vacancies or strain.", "VASP's r²SCAN+rVV10 differs by 4% on 22 barriers (of 74 meV per formula unit on average).", "In undoped crystals, on 24 barriers (of 106 meV per formula unit on average), the differences from the RPA are 5% for r²SCAN+rVV10, 7% for r²SCAN, 5% for PBEsol, 9% for LDA and 12% for HSE06.", "The free path is searched twice, the second time harder, and the lower sound one is kept. ", "Our DFT code warns that the Berry phases' mesh is coarse, but 2×2×4 k-points changed 15 polarisations by 0.3% at most.", "Another quasi-random arrangement of the dopants changed 48 uniform barriers by 11% on average, and 37 meV per formula unit at most."], "doubts": ["Some of these results are doubtful; see the notes after them."], "starting_state": {"r²SCAN+rVV10": {"a_b_c_A": [5.269, 5.056, 5.082], "volume_per_cation_site_A3": 33.85, "by_element": {"Ta": {"coordination": 6.6, "bond_A": 2.047, "bader_charge_e": 3.04}, "Zr": {"coordination": 6.7, "bond_A": 2.144, "bader_charge_e": 2.69}, "Ca": {"coordination": 6.8, "bond_A": 2.302, "bader_charge_e": 1.58}, "O": {"coordination": 3.4, "bond_A": 2.138, "bader_charge_e": -1.34}}, "mean_anion_shifts_from_fluorite_A": {"tetragonal_along_a": 0.357, "polar_along_c": 0.288, "antipolar_along_c": 0.283}}, "gap_eV": {"r²SCAN+rVV10": 4.13, "HSE06": 5.24}}, "uniform_reversal": {"by the tetragonal structure": {"motion": "The threefold oxygens go back through their fluorite sites, and the same layers end polar.", "barrier_meV_per_formula_unit": {"r²SCAN+rVV10": 41.0, "r²SCAN": 39.6, "PBEsol": 40.8, "HSE06": 39.3}, "polarisation_uC_per_cm2": {"r²SCAN+rVV10": 53.8, "r²SCAN": 51.6, "PBEsol": 54.5, "LDA": 56.7}, "steepest_slope_as_a_field_there_and_back_MV_per_cm": {"r²SCAN+rVV10": [11.1, 10.5], "r²SCAN": [10.6, 9.9], "PBEsol": [11.1, 11.2]}, "reversed_state's_energy_meV_per_formula_unit": {"r²SCAN+rVV10": -3.2, "r²SCAN": -3.3, "PBEsol": -3.0, "LDA": -3.0}, "no_field": "In LDA the band takes another way, or is too irregular for one.", "r²SCAN+rVV10": {"tetragonal_minimum": "yes", "anions'_mean_travel_against_the_cations_A": 0.576, "effective_charge_of_an_anion_over_that_travel_e": -1.97, "images": {"charge_switched_uC_per_cm2": [0.0, 7.4, 14.5, 21.5, 28.3, 40.5, 53.6, 66.0, 77.3, 85.1, 92.7, 100.0, 107.5], "energy_meV_per_formula_unit": [0.0, 7.4, 23.2, 36.8, 41.1, 32.3, 24.0, 30.9, 37.8, 33.5, 19.7, 4.1, -3.2], "largest_force_left_eV_per_A": 0.04}}, "top": {"r²SCAN+rVV10": {"a_b_c_A": [5.246, 5.086, 5.092], "volume_per_cation_site_A3": 33.97, "by_element": {"Ta": {"coordination": 5.7, "bond_A": 2.005, "bader_charge_e": 3.03}, "Zr": {"coordination": 6.3, "bond_A": 2.137, "bader_charge_e": 2.69}, "Ca": {"coordination": 7.1, "bond_A": 2.314, "bader_charge_e": 1.59}, "O": {"coordination": 3.1, "bond_A": 2.129, "bader_charge_e": -1.34}}, "mean_anion_shifts_from_fluorite_A": {"tetragonal_along_a": 0.306, "polar_along_c": 0.127, "antipolar_along_c": 0.1}}, "gap_eV": {"r²SCAN+rVV10": 4.34, "HSE06": 5.46}}}, "with the layers changing roles": {"motion": "The spacer layers turn polar as the polar ones turn into spacers. Halfway is the Pbcn structure, or the tetragonal one where the antipolar shift vanishes.", "barrier_meV_per_formula_unit": {"r²SCAN+rVV10": 99.0, "r²SCAN": 69.0, "HSE06": 51.1}, "HSE06_along_the_band": {"about": "The r²SCAN+rVV10 top is image 6, where the start is 0. HSE06 was run on each inner image whose r²SCAN+rVV10 energy over the start is positive and exceeds 80% of HSE06's at that top, and its highest counts as its top. Its own path wasn't relaxed.", "energy_by_image_meV_per_formula_unit": {"2": 29.2, "3": 49.0, "4": 51.1, "5": 38.3, "6": 38.3, "7": 38.2, "8": 46.9, "9": 43.4, "10": 25.0}}, "another_way": "In r²SCAN+rVV10 this band keeps an antipolar shift halfway, as the Pbcn structure does. A second band to the same state, begun by the tetragonal structure, has a barrier of 41.0 meV per formula unit. So this route's other values aren't for the lowest way to that state.", "polarisation_uC_per_cm2": {"r²SCAN+rVV10": 53.8, "r²SCAN": 51.7, "PBEsol": 54.5, "LDA": 56.6}, "steepest_slope_as_a_field_there_and_back_MV_per_cm": {"r²SCAN+rVV10": [13.3, 13.4], "r²SCAN": [10.4, 11.0]}, "reversed_state's_energy_meV_per_formula_unit": {"r²SCAN+rVV10": 0.2, "r²SCAN": 0.1, "PBEsol": 0.2, "LDA": 0.3}, "no_field": "In PBEsol and LDA the band takes another way, or is too irregular for one.", "antipolar_shift_near_halfway_A": {"r²SCAN+rVV10": 0.34, "r²SCAN": 0.36, "PBEsol": 0.02, "LDA": 0.02}, "r²SCAN+rVV10": {"anions'_mean_travel_against_the_cations_A": 0.575, "effective_charge_of_an_anion_over_that_travel_e": -1.97, "images": {"charge_switched_uC_per_cm2": [0.0, 10.8, 24.2, 37.0, 47.1, 52.5, 52.5, 52.6, 62.4, 73.1, 85.1, 97.2, 107.5], "energy_meV_per_formula_unit": [0.0, 12.2, 45.0, 78.1, 95.4, 99.2, 99.2, 99.1, 94.1, 74.8, 42.1, 12.4, 0.2], "largest_force_left_eV_per_A": 0.05}}, "top": {"r²SCAN+rVV10": {"a_b_c_A": [5.634, 5.014, 5.184], "volume_per_cation_site_A3": 36.61, "by_element": {"Ta": {"coordination": 5.6, "bond_A": 1.986, "bader_charge_e": 3.05}, "Zr": {"coordination": 5.7, "bond_A": 2.093, "bader_charge_e": 2.7}, "Ca": {"coordination": 5.9, "bond_A": 2.269, "bader_charge_e": 1.59}, "O": {"coordination": 2.8, "bond_A": 2.087, "bader_charge_e": -1.34}}, "mean_anion_shifts_from_fluorite_A": {"tetragonal_along_a": 0.531, "polar_along_c": 0.009, "antipolar_along_c": 0.34}}, "gap_eV": {"r²SCAN+rVV10": 4.67, "HSE06": 5.81}}}, "across the cation planes": {"motion": "The threefold oxygens go on through a plane of cations, by the Pbcm structure. That moves charge the opposite way to the other two routes.", "barrier_meV_per_formula_unit": {"r²SCAN+rVV10": 129.7, "r²SCAN": 141.7, "PBEsol": 133.5, "LDA": 130.7, "HSE06": 162.2}, "polarisation_uC_per_cm2": {"r²SCAN+rVV10": 66.5, "r²SCAN": 68.0, "PBEsol": 66.3, "LDA": 66.1}, "steepest_slope_as_a_field_there_and_back_MV_per_cm": {"r²SCAN+rVV10": [14.3, 14.4], "r²SCAN": [15.2, 15.4], "PBEsol": [15.1, 15.3], "LDA": [15.2, 15.2]}, "reversed_state's_energy_meV_per_formula_unit": {"r²SCAN+rVV10": 0.2, "r²SCAN": 0.1, "PBEsol": 0.2, "LDA": 0.4}, "r²SCAN+rVV10": {"anions'_mean_travel_against_the_cations_A": 0.695, "effective_charge_of_an_anion_over_that_travel_e": -2.02, "images": {"charge_switched_uC_per_cm2": [0.0, 8.8, 19.7, 33.2, 49.1, 67.1, 84.6, 100.3, 113.9, 124.6, 133.0], "energy_meV_per_formula_unit": [0.0, 8.6, 35.2, 75.6, 113.8, 129.7, 114.0, 75.2, 34.4, 8.2, 0.2], "largest_force_left_eV_per_A": 0.03}}, "top": {"r²SCAN+rVV10": {"a_b_c_A": [5.293, 4.999, 4.997], "volume_per_cation_site_A3": 33.05, "by_element": {"Ta": {"coordination": 5.8, "bond_A": 2.001, "bader_charge_e": 3.02}, "Zr": {"coordination": 6.2, "bond_A": 2.13, "bader_charge_e": 2.67}, "Ca": {"coordination": 6.4, "bond_A": 2.299, "bader_charge_e": 1.58}, "O": {"coordination": 3.0, "bond_A": 2.109, "bader_charge_e": -1.33}}, "mean_anion_shifts_from_fluorite_A": {"tetragonal_along_a": 0.37, "polar_along_c": 0.63, "antipolar_along_c": 0.63}}, "gap_eV": {"r²SCAN+rVV10": 4.15, "HSE06": 5.21}}}}, "easiest_uniform_route": {"r²SCAN+rVV10": "by the tetragonal structure or with the layers changing roles (within 2 meV)", "note": "r²SCAN+rVV10 counts the second band with the layers changing roles. The other methods have only the first bands."}, "lowest_free_path_found": {"search": "PET-MAD relaxed 14 paths, towards 3 reversed states. The one that was kept, by its r²SCAN+rVV10 top, began as the route by the tetragonal structure, taken as a moving front. It has 2 high summits in PET-MAD, of which r²SCAN+rVV10 refined 1. No path began from the second, lower band with the layers changing roles, which might have led to a lower one.", "barrier_meV_per_formula_unit": {"r²SCAN+rVV10": 34.6, "r²SCAN": 33.0, "PBEsol": 34.4, "LDA": 29.9, "HSE06": 33.0}, "r²SCAN+rVV10": {"barrier_eV_per_cell": 1.11, "barrier_over_the_lowest_uniform_one": 0.84, "rows_of_oxygen_at_the_top": {"under a fifth of the way": 2, "on their way": 6, "over four fifths of the way": 0}}, "top": {"r²SCAN+rVV10": {"a_b_c_A": [5.245, 5.086, 5.091], "volume_per_cation_site_A3": 33.95, "by_element": {"Ta": {"coordination": 5.7, "bond_A": 2.0, "bader_charge_e": 3.03}, "Zr": {"coordination": 6.4, "bond_A": 2.139, "bader_charge_e": 2.69}, "Ca": {"coordination": 7.3, "bond_A": 2.327, "bader_charge_e": 1.59}, "O": {"coordination": 3.2, "bond_A": 2.131, "bader_charge_e": -1.34}}, "mean_anion_shifts_from_fluorite_A": {"tetragonal_along_a": 0.306, "polar_along_c": 0.122, "antipolar_along_c": 0.096}}, "gap_eV": {"r²SCAN+rVV10": 4.33, "HSE06": 5.47}}}, "changes": {"from": "ZrO2, stress-free", "the barrier to uniform reversal by the tetragonal structure, in meV per formula unit": {"r²SCAN+rVV10": -1.2, "r²SCAN": -1.2, "PBEsol": -0.7, "HSE06": -1.8, "methods_agree_on_the_sign": "too close to tell among these, but there is no value in LDA"}, "the barrier to uniform reversal with the layers changing roles, in meV per formula unit": {"r²SCAN+rVV10": -10.1, "r²SCAN": -10.2, "HSE06": -8.4, "methods_agree_on_the_sign": "yes among these, but there is no value in PBEsol and LDA", "note": "The other case's record lists a doubt on this."}, "the barrier to uniform reversal across the cation planes, in meV per formula unit": {"r²SCAN+rVV10": 0.6, "r²SCAN": -0.7, "PBEsol": -1.3, "LDA": 0.0, "HSE06": -1.6, "methods_agree_on_the_sign": "too close to tell"}, "the barrier on the lowest free path found, in meV per formula unit": {"r²SCAN+rVV10": -7.6, "r²SCAN": -7.8, "PBEsol": -7.2, "LDA": -8.4, "HSE06": -7.9, "methods_agree_on_the_sign": "yes", "note": "The two paths differ in kind, as only one has its rows in step at its top."}, "the polarisation that reverses by the tetragonal structure, in μC/cm²": {"r²SCAN+rVV10": 0.1, "r²SCAN": -0.1, "PBEsol": 0.0, "LDA": 0.3, "methods_agree_on_the_sign": "too close to tell"}, "the polarisation that reverses across the cation planes, in μC/cm²": {"r²SCAN+rVV10": 0.0, "r²SCAN": 0.2, "PBEsol": 0.1, "LDA": 0.0, "methods_agree_on_the_sign": "too close to tell"}}, "r²SCAN+rVV10_structure_at_the_top_by_the_tetragonal_structure": {"cell_A": [[10.493, 0.0, 0.0], [0.0, 10.172, 0.0], [0.0, 0.0, 10.184]], "fractional_positions": {"Ta": "0.0110 0.0049 0.0081; 0.5081 0.5116 0.5045", "Zr": "0.0052 0.0036 0.5094; 0.9976 0.2478 0.2614; 0.9865 0.2483 0.7610; 0.0111 0.5021 0.0123; 0.0072 0.5023 0.5080; 0.9941 0.7439 0.2575; 0.9940 0.7452 0.7583; 0.2475 0.0042 0.2623; 0.2448 0.0031 0.7596; 0.2606 0.2546 0.0192; 0.2529 0.2461 0.5126; 0.2406 0.5011 0.7629; 0.2544 0.7447 0.0119; 0.2517 0.7481 0.5075; 0.5062 0.0020 0.0094; 0.5070 0.0056 0.5098; 0.4958 0.2489 0.2585; 0.4882 0.2498 0.7605; 0.5041 0.5026 0.0159; 0.4909 0.7497 0.2610; 0.4907 0.7441 0.7605; 0.7444 0.9988 0.2614; 0.7378 0.0071 0.7593; 0.7531 0.2500 0.0091; 0.7548 0.2465 0.5063; 0.7486 0.4994 0.2589; 0.7404 0.5059 0.7602; 0.7533 0.7448 0.0134; 0.7608 0.7484 0.5106", "Ca": "0.2443 0.5050 0.2667", "O": "0.1515 0.1291 0.1355; 0.1054 0.1266 0.3871; 0.1417 0.1342 0.6415; 0.0953 0.1275 0.8907; 0.0921 0.3780 0.1489; 0.1487 0.3776 0.4184; 0.0762 0.3967 0.6682; 0.1617 0.3865 0.9094; 0.1339 0.6447 0.1332; 0.1019 0.6371 0.3949; 0.1480 0.6342 0.6402; 0.1029 0.6307 0.8853; 0.0803 0.8968 0.1487; 0.1577 0.8836 0.3965; 0.0890 0.8868 0.6510; 0.1628 0.8919 0.9072; 0.4024 0.1140 0.1400; 0.3556 0.1290 0.3841; 0.3942 0.1098 0.6385; 0.3493 0.1214 0.8879; 0.3573 0.3579 0.1559; 0.4168 0.3712 0.4223; 0.3241 0.3457 0.6718; 0.4117 0.3653 0.9083; 0.3992 0.6261 0.1336; 0.3701 0.6265 0.4015; 0.4018 0.5999 0.6409; 0.3515 0.6201 0.8862; 0.3356 0.8621 0.1561; 0.4056 0.8749 0.4012; 0.3354 0.8518 0.6598; 0.4134 0.8634 0.9046; 0.6514 0.1320 0.1413; 0.6066 0.1343 0.3909; 0.6423 0.1399 0.6404; 0.6006 0.1323 0.8891; 0.6005 0.3841 0.1497; 0.6570 0.3936 0.4080; 0.5734 0.3979 0.6492; 0.6580 0.3839 0.8968; 0.6464 0.6313 0.1426; 0.6062 0.6312 0.3910; 0.6441 0.6348 0.6357; 0.6021 0.6316 0.8905; 0.5881 0.8878 0.1556; 0.6590 0.8864 0.4069; 0.5852 0.8913 0.6582; 0.6668 0.8890 0.9082; 0.9064 0.1056 0.1329; 0.8548 0.1186 0.3841; 0.8916 0.1172 0.6355; 0.8516 0.1163 0.8892; 0.8415 0.3512 0.1604; 0.9045 0.3641 0.4040; 0.8285 0.3593 0.6587; 0.9076 0.3640 0.9085; 0.8930 0.6086 0.1370; 0.8551 0.6197 0.3849; 0.8954 0.6186 0.6352; 0.8519 0.6248 0.8832; 0.8335 0.8499 0.1661; 0.9098 0.8628 0.4094; 0.8367 0.8605 0.6645; 0.9218 0.8672 0.9188"}}, "notes_on_the_results": {"doubts": ["In LDA the band by the tetragonal structure settled on another way than in r²SCAN+rVV10, so its top (42.1 meV per formula unit) isn't counted as this route's barrier.", "In PBEsol the band with the layers changing roles settled on another way than in r²SCAN+rVV10, so its top (40.7 meV per formula unit) isn't counted as this route's barrier.", "In LDA the band with the layers changing roles settled on another way than in r²SCAN+rVV10, so its top (38.4 meV per formula unit) isn't counted as this route's barrier.", "In r²SCAN+rVV10 and r²SCAN the band with the layers changing roles turns sharply at its highest image, which thus wasn't climbing when the band ended. So that barrier is only that image's height, and may be no saddle's."]}, "run_times": ["tighter r²SCAN+rVV10 relaxations of the phases in our DFT code, 12 runs (96 atoms): 44 to 179 s each on 8 vCPUs (AMD EPYC, Intel Xeon).", "one route's r²SCAN+rVV10 relaxations and elastic bands in our DFT code, with starts and steps from PET-MAD, 4 runs (96 atoms): 619 to 2,420 s each on 8 vCPUs (Intel Xeon).", "a search for paths with PET-MAD, and its r²SCAN+rVV10 saddles in our DFT code, 2 runs (96 atoms): 932 to 1,350 s each on 16 vCPUs (AMD EPYC, Intel Xeon).", "r²SCAN+rVV10 single points in our DFT code, with a search for lower electronic states and Bader charges (96 atoms): 1,894 s on 8 vCPUs (AMD EPYC).", "the phases, bands and saddle relaxed again in r²SCAN, in our DFT code, with steps from PET-MAD (96 atoms): 1,914 s on 8 vCPUs (AMD EPYC).", "tighter r²SCAN relaxations of the phases in our DFT code (96 atoms): 611 s on 8 vCPUs (Intel Xeon).", "r²SCAN single points in our DFT code, with a search for lower electronic states (96 atoms): 883 s on 8 vCPUs (Intel Xeon).", "the phases, bands and saddle relaxed again in PBEsol, in our DFT code, with steps from PET-MAD (96 atoms): 2,445 s on 8 vCPUs (Intel Xeon).", "tighter PBEsol relaxations of the phases in our DFT code (96 atoms): 416 s on 8 vCPUs (Intel Xeon).", "PBEsol single points in our DFT code, with a search for lower electronic states (96 atoms): 216 s on 8 vCPUs (AMD EPYC).", "the phases, bands and saddle relaxed again in LDA, in our DFT code, with steps from PET-MAD (96 atoms): 3,434 s on 8 vCPUs (AMD EPYC).", "tighter LDA relaxations of the phases in our DFT code (96 atoms): 112 s on 8 vCPUs (Intel Xeon).", "LDA single points in our DFT code, with a search for lower electronic states (96 atoms): 172 s on 8 vCPUs (Intel Xeon).", "HSE06 single points in our DFT code, with a search for lower electronic states (96 atoms): 4,753 s on 16 vCPUs (Intel Xeon).", "r²SCAN+rVV10 single points in our DFT code, with a search for lower electronic states and Berry phases (96 atoms): 2,078 s on 8 vCPUs (Intel Xeon).", "r²SCAN single points in our DFT code, with a search for lower electronic states and Berry phases (96 atoms): 3,827 s on 8 vCPUs (Intel Xeon).", "PBEsol single points in our DFT code, with a search for lower electronic states and Berry phases (96 atoms): 1,288 s on 8 vCPUs (Intel Xeon).", "LDA single points in our DFT code, with a search for lower electronic states and Berry phases (96 atoms): 347 s on 8 vCPUs (AMD EPYC).", "r²SCAN+rVV10 single points in our DFT code, with a search for lower electronic states, 3 runs (96 atoms): 309 to 485 s each on 8 vCPUs (AMD EPYC, Intel Xeon).", "HSE06 single points in our DFT code, with a search for lower electronic states (96 atoms): 71 s on one H100."]}